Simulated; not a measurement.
{"formula": "V2PTe2", "space_group": "R-3m", "property": "altermagnetism and spin splitting", "method": {"name": "r²SCAN+rVV10", "program": "dft", "known_error": "Its classing of a given order agreed with a second analysis for all 137 antiferromagnets in our tests, so it is as sure as the calculated order and structure."}, "notes": ["The values leave out spin–orbit coupling.", "The remaining notes are on the crystal's structure and ground state.", "r²SCAN+rVV10 can give a metal moments that are too large, or that the real one lacks, and can choose the wrong order."], "caution": "The crystal's structure or ground state is in some doubt; see the notes after the results.", "structure": {"cell": {"a": 3.598, "c": 28.517}, "sites": [["V", "6c", 0, 0, 0.3753], ["P", "3a", 0, 0, 0], ["Te", "6c", 0, 0, 0.2286]], "relaxed_in": "r²SCAN+rVV10", "starting_structure": "a calculated one from the Alexandria database"}, "values": {"is_altermagnet": false, "largest_spin_moment_within_a_sphere_μB": 1.34}, "ground_state": {"method": "r²SCAN+rVV10", "program": "dft", "energy_above_hull_meV_per_atom": 102, "magnetic_order": "antiferromagnetic", "kind_of_order_is_decided_in_this_method": false}, "notes_on_the_results": {"notes": ["In the calculated order, spins are opposed in 1/3 of the V–V pairs at 3.17 Å and in 2/3 at 3.60 Å. The real crystal's pattern can be another.", "It isn't an altermagnet, since a translation takes one spin's atoms to the other's, which makes the two spins' bands the same at every k-point. None of the orders that were searched is one.", "The remaining notes are on the crystal's structure and ground state.", "The magnetic order is undecided, since the states that were compared may fill their orbitals differently.", "In its magnetic order, a distortion strains the crystal by up to 2.8%, which is averaged out in the structure that is given."]}}